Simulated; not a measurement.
{"formula": "Sr5Ge2N6", "space_group": "C2/c", "property": "point defect", "of": {"defect": "V on Ge's site"}, "method": {"name": "r²SCAN supercell at one k-point, searched from several starting structures in PBEsol, relaxed in VASP, given its energies by single points in our DFT code, corrected for its size, and set against HSE06's band edges", "program": "VASP 6.6.1 for the supercells' structures, with our DFT code for their energies, our DFT code for the band edges and the permittivity, and pydefect 0.10.1 for the correction", "known_error": "Twenty-nine levels of Ti to Cu, nearly all in tetrahedral semiconductors, were 0.2 eV from measured ones on average, but both in gaps of over 3.5 eV were 0.8 too high; formation energies were 0.5 eV off for Schottky and Frenkel pairs, nearly all in halides, and a like calculation of neutral oxygen vacancies was 0.8 eV off. All those tests but the oxygen vacancies' had VASP's energies for the supercells, and not our DFT code's. The cells weren't relaxed again in our DFT code, which would usually change the energies only slightly. A capture's relaxation and emission peak are more sensitive to that."}, "notes": ["Charges from +1 to −1 were calculated, in a supercell of 78 atoms whose images lie 10.4 Å apart. There, at one mean-value k-point, away from Γ, VASP relaxed 17 defect structures with PBEsol, and then, with r²SCAN, the best at each charge that the defect held. A relaxation stops, often at its first step in the second functional, once it is predicted to gain under 4 meV more in the first or 8 meV in the second, and that gain is counted. One that runs out of steps may have up to 50 meV left. The size correction (after Kumagai and Oba) uses a static permittivity of 17 to 37 by axis.", "Where V has a partly filled d or f shell, its levels are less sure, since r²SCAN misplaces such a shell.", "The remaining notes are on the crystal's structure and ground state.", "The gap in r²SCAN is typically 20 to 30% too narrow, by our tests."], "caution": "Some of these results are doubtful; see the notes after them.", "values": {"host_band_gap_eV": 2.51, "stable_charges": [1, 0], "further_charges_may_be_stable": true, "transition_levels": [{"charges": "+1/0", "above_valence_band_eV": 2.28, "below_conduction_band_eV": 0.23, "kind": "electron localised at the defect"}], "formation_energy_with_fermi_level_at_valence_band_top_eV": {"+1": -1.33, "0": 0.94, "-1": 3.59}, "formation_energy_with_fermi_level_in_mid_gap_eV": -0.08, "growth_for_these_energies": {"chemical_potentials_from_elements_at_0_K_eV": {"V": -4.33, "Ge": -1.06}, "in_equilibrium_with": ["solid Sr₂GeN₂ from the Materials Project", "solid Sr₃GeN₃ from OQMD", "solid Sr₂VN₃ from the Materials Project"]}, "unpaired_electrons": {"+1": 0, "0": 1}, "capture_of_a_carrier": {"charge_before": 0, "captures": "hole", "zero_phonon_line_eV": 2.28, "relaxation_energy_eV": 0.71, "mean_phonon_energy_meV": 68, "huang_rhys_factor": 10.5, "classical_barrier_to_nonradiative_capture_eV": 0.87, "emission_peak_if_radiative_eV": 1.57, "emission_width_at_300_K_eV": 0.55}}, "structure": {"cell": {"a": 10.381, "b": 6.556, "c": 13.561, "beta": 100.17}, "sites": [["Sr", "4e", 0, 0.1215, 0.25], ["Sr", "8f", 0.0581, 0.2344, 0.9968], ["Sr", "8f", 0.1553, 0.4122, 0.7155], ["Ge", "8f", 0.223, 0.3746, 0.4239], ["N", "8f", 0.0564, 0.4613, 0.373], ["N", "8f", 0.1484, 0.0435, 0.6483], ["N", "8f", 0.2169, 0.0744, 0.4364]], "relaxed_in": "r²SCAN", "starting_structure": "a calculated one from the Materials Project"}, "ground_state": {"method": "r²SCAN", "program": "our DFT code", "energy_above_hull_meV_per_atom": 0, "magnetic_order": "none"}, "notes_on_the_results": {"notes": ["Aligned by the mean electrostatic potential, HSE06's valence-band top lies 0.54 eV below r²SCAN's, and its conduction-band bottom 0.09 eV above r²SCAN's, whose gap is 1.87 eV with the supercell's settings. Unless it is said below, a deep level stays put while those edges move, so its depth changes by that edge's shift.", "The formation energies and levels are from single points in our DFT code with r²SCAN, at the same k-point, on the structures that VASP relaxed: the perfect cell's and the defect's at charges of +1, 0 and −1, and also as the trapped electron distorts it. The elements' energies are our DFT code's too, as the chemical potentials are. The structures, the spins, the orbitals that decide which states count and the relaxation that follows a capture are VASP's. So are r²SCAN's own gap and band edges above, and the energy by which the perfect crystal traps a carrier, which therefore compares only roughly with the energies here.", "At the level (+1/0) the electron is localised on a single V (one with 4 N neighbours). Its energy is taken from the orbital that it fills, in the distorted cell with that orbital empty, since r²SCAN would spread it out, and moves with the conduction-band bottom from r²SCAN to HSE06. It isn't known whether the defect can turn negative, since no starting structure put a second electron into the first one's distortion.", "At a charge of +1, it has 4 N at 1.78 to 1.88 Å, where Ge had 4 N at 1.84 to 1.98 Å. At a charge of 0 the defect has the localised electron. 75% of its orbital is on one V. The V's 4 bonds to N, of 1.78 to 1.88 Å, lengthen by between 0.01 and 0.12 Å.", "At a charge of −1 it or the atoms near it can rearrange, but the best such structure that was found misses being stable by 0.14 eV where it comes nearest: it has 3 N at 1.75 to 1.84 Å, where Ge had 4 N at 1.84 to 1.98 Å (of which 1 N is now 3.24 Å away), and lies 0.5 Å off the site, and 2 N atoms have moved 0.9 to 1.1 Å off their sites.", "By these energies the crystal can't form from N₂ at 1000 K and 1 bar (−1.03 eV for N), so the growth that needs the least of that gas is taken, whether or not it is the best.", "At a charge of 0 the defect can capture a hole from the valence-band top, which frees 2.28 eV. The atoms then move, by 2.6 amu^½ Å in mass-weighted distance, and give 0.71 eV to phonons, so the emission peaks at 1.57 eV. Of that relaxation, 0.25 eV is the correction for the cell's size, mostly for the ions' polarisation beyond it. The motion and its forces are only those within the cell. By the forces that set off that motion, the phonons' mean energy is 68 meV, and so the Huang–Rhys factor is 10. That makes the band 0.52 eV wide at half its height in the cold, and 0.55 eV at 300 K. The two states' parabolas cross 0.87 eV up, which is the classical barrier to capture without light. Any error in HSE06's gap passes into these energies. Stiff modes rule the phonons' mean energy, so the Huang–Rhys factor is a lower bound. This isn't the light of a transition within V's own d or f shells, which wasn't calculated. The hole is taken from its band's edge, though by this method it first traps itself in this crystal, by perhaps 0.21 eV, which would lower the zero-phonon line by as much. In our tests in GaN, this method's emission peaks were 0.15 to 0.9 eV too low.", "With the Fermi level less than 1.33 eV above the valence-band top its energy is below zero, so it would form until it had pushed the Fermi level back.", "Only the nearest neighbours are listed, so longer bonds may be left out. HSE06 often makes so wide a gap too narrow, by a few tenths of an eV or, in the widest, by over 2 eV, so levels may lie further from one edge or both than is given, and one just inside the true gap may be missed. The edges' error also passes into the formation energies of charged states, and of those with a shallow or localised carrier."]}, "run_times": {"this_property": ["Our DFT code, r²SCAN single point, 6 runs: from 15 s (78 atoms, 1 k-point) to 2.5 min (78 atoms, 1 k-point, spin-polarised) on 4 vCPUs, summing to 7.1 min.", "Our DFT code, HSE06 single point with band energies (26 atoms, 30 k-points, bands at 3 k-points): 4.0 min on 16 vCPUs (AMD EPYC).", "Our DFT code, r²SCAN single point with band energies (26 atoms, 50 k-points, bands at 4 k-points): 26 s on 16 vCPUs (Intel Xeon).", "Our DFT code, r²SCAN single point with band energies (26 atoms, 50 k-points, bands at 13 k-points): 66 s on 4 vCPUs (Intel Xeon).", "Our DFT code, r²SCAN DFPT Γ-point phonons, permittivity and Born charges with their ground state (26 atoms, 32 k-points, further k-points of its own for the field's response): 2.4 min on 16 vCPUs (AMD EPYC).", "Our DFT code, r²SCAN DFPT Γ-point phonons with their ground state (26 atoms, 147 k-points): 4.1 min on 16 vCPUs (AMD EPYC).", "pydefect, finite-size charge corrections, 23 runs: 2 to 6 s each on 4 vCPUs, summing to 76 s.", "Its runs, timed or not, include those on the perfect crystal, and any on an element, but not those behind its hull of competing phases."]}}